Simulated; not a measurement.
{"formula": "FeTe2", "space_group": "Pnnm", "property": "relaxed structure and ground state", "method": {"name": "LDA", "program": "dft", "in_general": "The crystal is relaxed with density functional theory in a plane-wave PAW code, using LDA, the local density approximation, with spin. DFT starts from a learned potential's guess (PET-MAD or PET-OMat) where that lies near the starting structure, and from the starting structure too where the guess goes far. A few collinear magnetic orders are tried wherever a moment survives, and the relaxation keeps the starting symmetry unless such an order lowers it. All this is at 0 K, for perfectly ordered crystals, without zero-point energy, spin–orbit coupling, a Hubbard U or long-range dispersion forces.", "caveats": ["Its PAW files were made for PBE, and in tests two programs' LDA formation energies typically differed by 0.01 eV per atom, and by 0.02 in oxides."]}, "values": {"volume_Å3_per_atom": 19.9, "density_g_per_cm3": 8.65, "formation_energy_eV_per_atom": -0.252, "band_gap_eV": 0.0, "magnetic_order": "none"}, "structure": {"cell": {"a": 5.135, "b": 6.114, "c": 3.804}, "sites": [["Fe", "2a", 0, 0, 0], ["Te", "4g", 0.2285, 0.3601, 0]], "relaxed_in": "LDA", "starting_structure": "a calculated one from the Materials Project", "before_relaxation": {"space_group": "Pnnm", "cell": {"a": 5.244, "b": 6.243, "c": 3.874}, "sites": [["Fe", "2a", 0, 0, 0], ["Te", "4g", 0.2243, 0.3628, 0]]}}, "notes_on_the_results": {"notes": ["Relaxed FeTe₂: space group Pnnm, 6 atoms in the primitive cell, 19.90 Å³ per atom, 8.65 g/cm³", "Neighbours: Fe has 6 Te (2 at 2.49 and 4 at 2.51 Å) [FeTe₆ octahedron, angles 81 to 99°]. Te has 3 Fe (1 at 2.49 and 2 at 2.51 Å) and 1 Te at 2.90 Å. The shortest Fe–Fe distance is 3.80 Å.", "Formation energy: −0.252 eV per atom, from hcp Fe (space group P6_3/mmc; LDA puts this form 160 meV per atom lower than bcc Fe) and trigonal Te (space group P3_121).", "Magnetism: no moments. No lower state came from starting with parallel or opposed spins.", "Band gap (LDA): none, as the valence and conduction bands overlap, by at least 0.03 eV. The density of states at the Fermi level, averaged over about 0.1 eV, is 0.06 per eV per atom."]}, "run_times": {"this_calculation": ["The learned potential PET-OMat, first guess at the structure, which DFT may not use (6 atoms): 9 s on 4 vCPUs (AMD EPYC).", "LDA single point, 11 runs: from 7 s (6 atoms, 72 k-points, spin-polarised) to 27 s (12 atoms, 144 k-points, spin-polarised, light settings) on 4 vCPUs (Intel Xeon), summing to 2.8 min.", "LDA relaxation (6 atoms, 320 k-points, 6 steps): 16 s on 4 vCPUs (Intel Xeon).", "LDA single point with band energies, 2 runs (6 atoms, 360 k-points): 8 s (bands at 21 k-points) and 16 s (bands at 315 k-points) on 4 vCPUs (Intel Xeon).", "LDA single point with band energies (6 atoms, 360 k-points, bands at 1,002 k-points): 15 s on 16 vCPUs (AMD EPYC).", "Together these used 18 vCPU-minutes."]}}